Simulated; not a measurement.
{"series": "exchange with a surface group, as the site's atoms change (reaction: GeH₄(g) + H* → GeH₃* + H₂(g); crystal: Si; face: (001)-2×1; cover of the other sites: H)", "what_changes": "the site's atoms", "about": "These values are gathered from the members' own records, and the series may have further members that aren't given here. A pair of members is compared in the methods that have both. The methods disagree on it if two put it in opposite orders, each by more than any stated margin, and it's otherwise too close to tell if one is within that margin. Signs are counted likewise. A percentage is null where the mean size is within the margin. Agreement between methods doesn't show that they're right.", "quantities": [{"quantity": "the barrier from the lowest earlier minimum on the surface to the saddle, in eV", "methods_and_checks": ["Plane-wave PAW DFT on slabs in the DFT code, with no zero-point terms. A learned potential proposed the structures, r²SCAN+rVV10 converged them, and any other method is a single point on those. This sort of step hasn't been checked against measurements. Where 17 of our saddles' energies from the gas were set against experiments, mostly for small molecules on silicon and metals, r²SCAN+rVV10 was off by 0.38 eV on average (70% of their mean size), and too low in 16. On the same structures the error was 0.30 eV (55%) in rev-vdW-DF2, 0.28 eV (51%) in RPBE. RPBE has no dispersion term, so can put a state that dispersion binds, as it does a large adsorbed molecule, far too high. The methods' agreement is therefore also counted without it. A value “on a cluster” is a hybrid's on the slab, corrected to the named method on a cluster that is cut from it, and so isn't independent of that hybrid's."], "members": [{"member": "at a surface Ge atom next to Ge", "note": "Its own record lists a doubt.", "r²SCAN+rVV10": 2.08, "CCSD(T) on a cluster": 2.23, "HSE06-D3(BJ)": 2.15, "rev-vdW-DF2": 1.93, "RPBE": 2.0, "ωB97M-V": 2.26}, {"member": "at a surface Ge atom next to Si", "r²SCAN+rVV10": 2.08, "CCSD(T) on a cluster": 2.24, "HSE06-D3(BJ)": 2.16, "rev-vdW-DF2": 1.94, "RPBE": 1.99, "ωB97M-V": 2.26}, {"member": "at a surface Si atom", "r²SCAN+rVV10": 2.08, "CCSD(T) on a cluster": 2.24, "HSE06-D3(BJ)": 2.16, "rev-vdW-DF2": 1.94, "RPBE": 1.99, "ωB97M-V": 2.27}], "agreement": {"margin": 0.03, "all methods but CCSD(T) on a cluster and RPBE": {"on_each_member's_sign": {"agree": 3, "disagree": 0}, "on_each_pair's_order": {"agree": 0, "disagree": 0, "too_close_to_tell": 3}}, "all methods": {"on_each_member's_sign": {"agree": 3, "disagree": 0}, "on_each_pair's_order": {"agree": 0, "disagree": 0, "too_close_to_tell": 3}}, "HSE06-D3(BJ) against r²SCAN+rVV10": {"on_each_member's_sign": {"agree": 3, "disagree": 0}, "on_each_pair's_order": {"agree": 0, "disagree": 0, "too_close_to_tell": 3}, "mean_difference": 0.0767, "mean_absolute_difference_as_percent_of_the_mean_size": 3.7, "mean_absolute_difference_in_changes_between_members_as_percent_of_their_mean_size": null}, "rev-vdW-DF2 against r²SCAN+rVV10": {"on_each_member's_sign": {"agree": 3, "disagree": 0}, "on_each_pair's_order": {"agree": 0, "disagree": 0, "too_close_to_tell": 3}, "mean_difference": -0.143, "mean_absolute_difference_as_percent_of_the_mean_size": 6.9, "mean_absolute_difference_in_changes_between_members_as_percent_of_their_mean_size": null}, "ωB97M-V against r²SCAN+rVV10": {"on_each_member's_sign": {"agree": 3, "disagree": 0}, "on_each_pair's_order": {"agree": 0, "disagree": 0, "too_close_to_tell": 3}, "mean_difference": 0.183, "mean_absolute_difference_as_percent_of_the_mean_size": 8.8, "mean_absolute_difference_in_changes_between_members_as_percent_of_their_mean_size": null}, "CCSD(T) on a cluster against r²SCAN+rVV10": {"on_each_member's_sign": {"agree": 3, "disagree": 0}, "on_each_pair's_order": {"agree": 0, "disagree": 0, "too_close_to_tell": 3}, "mean_difference": 0.157, "mean_absolute_difference_as_percent_of_the_mean_size": 7.5, "mean_absolute_difference_in_changes_between_members_as_percent_of_their_mean_size": null}, "RPBE against r²SCAN+rVV10": {"on_each_member's_sign": {"agree": 3, "disagree": 0}, "on_each_pair's_order": {"agree": 0, "disagree": 0, "too_close_to_tell": 3}, "mean_difference": -0.0867, "mean_absolute_difference_as_percent_of_the_mean_size": 4.2, "mean_absolute_difference_in_changes_between_members_as_percent_of_their_mean_size": null}}}, {"quantity": "the largest rise on the whole way from the reactants to the products, any desorption included, in eV", "methods_and_checks": ["Plane-wave PAW DFT on slabs in the DFT code, with no zero-point terms. A learned potential proposed the structures, r²SCAN+rVV10 converged them, and any other method is a single point on those. This sort of step hasn't been checked against measurements. Where 17 of our saddles' energies from the gas were set against experiments, mostly for small molecules on silicon and metals, r²SCAN+rVV10 was off by 0.38 eV on average (70% of their mean size), and too low in 16. On the same structures the error was 0.30 eV (55%) in rev-vdW-DF2, 0.28 eV (51%) in RPBE. RPBE has no dispersion term, so can put a state that dispersion binds, as it does a large adsorbed molecule, far too high. The methods' agreement is therefore also counted without it. A value “on a cluster” is a hybrid's on the slab, corrected to the named method on a cluster that is cut from it, and so isn't independent of that hybrid's."], "members": [{"member": "at a surface Ge atom next to Ge", "note": "Its own record lists a doubt.", "r²SCAN+rVV10": 2.08, "CCSD(T) on a cluster": 2.23, "HSE06-D3(BJ)": 2.15, "rev-vdW-DF2": 1.93, "RPBE": 2.17, "ωB97M-V": 2.26}, {"member": "at a surface Ge atom next to Si", "r²SCAN+rVV10": 2.08, "CCSD(T) on a cluster": 2.24, "HSE06-D3(BJ)": 2.16, "rev-vdW-DF2": 1.94, "RPBE": 2.17, "ωB97M-V": 2.26}, {"member": "at a surface Si atom", "r²SCAN+rVV10": 2.08, "CCSD(T) on a cluster": 2.24, "HSE06-D3(BJ)": 2.16, "rev-vdW-DF2": 1.94, "RPBE": 2.17, "ωB97M-V": 2.27}], "agreement": {"margin": 0.03, "all methods but CCSD(T) on a cluster and RPBE": {"on_each_member's_sign": {"agree": 3, "disagree": 0}, "on_each_pair's_order": {"agree": 0, "disagree": 0, "too_close_to_tell": 3}}, "all methods": {"on_each_member's_sign": {"agree": 3, "disagree": 0}, "on_each_pair's_order": {"agree": 0, "disagree": 0, "too_close_to_tell": 3}}, "HSE06-D3(BJ) against r²SCAN+rVV10": {"on_each_member's_sign": {"agree": 3, "disagree": 0}, "on_each_pair's_order": {"agree": 0, "disagree": 0, "too_close_to_tell": 3}, "mean_difference": 0.0767, "mean_absolute_difference_as_percent_of_the_mean_size": 3.7, "mean_absolute_difference_in_changes_between_members_as_percent_of_their_mean_size": null}, "rev-vdW-DF2 against r²SCAN+rVV10": {"on_each_member's_sign": {"agree": 3, "disagree": 0}, "on_each_pair's_order": {"agree": 0, "disagree": 0, "too_close_to_tell": 3}, "mean_difference": -0.143, "mean_absolute_difference_as_percent_of_the_mean_size": 6.9, "mean_absolute_difference_in_changes_between_members_as_percent_of_their_mean_size": null}, "ωB97M-V against r²SCAN+rVV10": {"on_each_member's_sign": {"agree": 3, "disagree": 0}, "on_each_pair's_order": {"agree": 0, "disagree": 0, "too_close_to_tell": 3}, "mean_difference": 0.183, "mean_absolute_difference_as_percent_of_the_mean_size": 8.8, "mean_absolute_difference_in_changes_between_members_as_percent_of_their_mean_size": null}, "CCSD(T) on a cluster against r²SCAN+rVV10": {"on_each_member's_sign": {"agree": 3, "disagree": 0}, "on_each_pair's_order": {"agree": 0, "disagree": 0, "too_close_to_tell": 3}, "mean_difference": 0.157, "mean_absolute_difference_as_percent_of_the_mean_size": 7.5, "mean_absolute_difference_in_changes_between_members_as_percent_of_their_mean_size": null}, "RPBE against r²SCAN+rVV10": {"on_each_member's_sign": {"agree": 3, "disagree": 0}, "on_each_pair's_order": {"agree": 0, "disagree": 0, "too_close_to_tell": 3}, "mean_difference": 0.09, "mean_absolute_difference_as_percent_of_the_mean_size": 4.3, "mean_absolute_difference_in_changes_between_members_as_percent_of_their_mean_size": null}}}, {"quantity": "the saddle's energy from the gas, in eV", "methods_and_checks": ["Plane-wave PAW DFT on slabs in the DFT code, with no zero-point terms. A learned potential proposed the structures, r²SCAN+rVV10 converged them, and any other method is a single point on those. This sort of step hasn't been checked against measurements. Where 17 of our saddles' energies from the gas were set against experiments, mostly for small molecules on silicon and metals, r²SCAN+rVV10 was off by 0.38 eV on average (70% of their mean size), and too low in 16. On the same structures the error was 0.30 eV (55%) in rev-vdW-DF2, 0.28 eV (51%) in RPBE. RPBE has no dispersion term, so can put a state that dispersion binds, as it does a large adsorbed molecule, far too high. The methods' agreement is therefore also counted without it. A value “on a cluster” is a hybrid's on the slab, corrected to the named method on a cluster that is cut from it, and so isn't independent of that hybrid's."], "members": [{"member": "at a surface Ge atom next to Ge", "note": "Its own record lists a doubt.", "r²SCAN+rVV10": 1.9, "CCSD(T) on a cluster": 1.98, "HSE06-D3(BJ)": 1.86, "rev-vdW-DF2": 1.75, "RPBE": 2.17, "ωB97M-V": 2.0}, {"member": "at a surface Ge atom next to Si", "r²SCAN+rVV10": 1.89, "CCSD(T) on a cluster": 1.97, "HSE06-D3(BJ)": 1.86, "rev-vdW-DF2": 1.75, "RPBE": 2.17, "ωB97M-V": 2.0}, {"member": "at a surface Si atom", "r²SCAN+rVV10": 1.89, "CCSD(T) on a cluster": 1.98, "HSE06-D3(BJ)": 1.86, "rev-vdW-DF2": 1.74, "RPBE": 2.17, "ωB97M-V": 2.0}], "agreement": {"margin": 0.03, "all methods but CCSD(T) on a cluster and RPBE": {"on_each_member's_sign": {"agree": 3, "disagree": 0}, "on_each_pair's_order": {"agree": 0, "disagree": 0, "too_close_to_tell": 3}}, "all methods": {"on_each_member's_sign": {"agree": 3, "disagree": 0}, "on_each_pair's_order": {"agree": 0, "disagree": 0, "too_close_to_tell": 3}}, "HSE06-D3(BJ) against r²SCAN+rVV10": {"on_each_member's_sign": {"agree": 3, "disagree": 0}, "on_each_pair's_order": {"agree": 0, "disagree": 0, "too_close_to_tell": 3}, "mean_difference": -0.0333, "mean_absolute_difference_as_percent_of_the_mean_size": 1.8, "mean_absolute_difference_in_changes_between_members_as_percent_of_their_mean_size": null}, "rev-vdW-DF2 against r²SCAN+rVV10": {"on_each_member's_sign": {"agree": 3, "disagree": 0}, "on_each_pair's_order": {"agree": 0, "disagree": 0, "too_close_to_tell": 3}, "mean_difference": -0.147, "mean_absolute_difference_as_percent_of_the_mean_size": 7.7, "mean_absolute_difference_in_changes_between_members_as_percent_of_their_mean_size": null}, "ωB97M-V against r²SCAN+rVV10": {"on_each_member's_sign": {"agree": 3, "disagree": 0}, "on_each_pair's_order": {"agree": 0, "disagree": 0, "too_close_to_tell": 3}, "mean_difference": 0.107, "mean_absolute_difference_as_percent_of_the_mean_size": 5.6, "mean_absolute_difference_in_changes_between_members_as_percent_of_their_mean_size": null}, "CCSD(T) on a cluster against r²SCAN+rVV10": {"on_each_member's_sign": {"agree": 3, "disagree": 0}, "on_each_pair's_order": {"agree": 0, "disagree": 0, "too_close_to_tell": 3}, "mean_difference": 0.0833, "mean_absolute_difference_as_percent_of_the_mean_size": 4.4, "mean_absolute_difference_in_changes_between_members_as_percent_of_their_mean_size": null}, "RPBE against r²SCAN+rVV10": {"on_each_member's_sign": {"agree": 3, "disagree": 0}, "on_each_pair's_order": {"agree": 0, "disagree": 0, "too_close_to_tell": 3}, "mean_difference": 0.277, "mean_absolute_difference_as_percent_of_the_mean_size": 14.6, "mean_absolute_difference_in_changes_between_members_as_percent_of_their_mean_size": null}}}, {"quantity": "the adsorption energy, in eV", "methods_and_checks": ["Plane-wave PAW DFT on slabs in the DFT code, with no zero-point terms. A learned potential proposed the structures, r²SCAN+rVV10 converged them, and any other method is a single point on those. This sort of step hasn't been checked against measurements. Where 17 of our saddles' energies from the gas were set against experiments, mostly for small molecules on silicon and metals, r²SCAN+rVV10 was off by 0.38 eV on average (70% of their mean size), and too low in 16. On the same structures the error was 0.30 eV (55%) in rev-vdW-DF2, 0.28 eV (51%) in RPBE. RPBE has no dispersion term, so can put a state that dispersion binds, as it does a large adsorbed molecule, far too high. The methods' agreement is therefore also counted without it. A value “on a cluster” is a hybrid's on the slab, corrected to the named method on a cluster that is cut from it, and so isn't independent of that hybrid's."], "members": [{"member": "at a surface Ge atom next to Ge", "note": "Its own record lists a doubt.", "r²SCAN+rVV10": -0.19, "CCSD(T) on a cluster": -0.25, "HSE06-D3(BJ)": -0.29, "rev-vdW-DF2": -0.19, "RPBE": 0.18, "ωB97M-V": -0.26}, {"member": "at a surface Ge atom next to Si", "r²SCAN+rVV10": -0.19, "CCSD(T) on a cluster": -0.26, "HSE06-D3(BJ)": -0.3, "rev-vdW-DF2": -0.19, "RPBE": 0.18, "ωB97M-V": -0.27}, {"member": "at a surface Si atom", "r²SCAN+rVV10": -0.19, "CCSD(T) on a cluster": -0.26, "HSE06-D3(BJ)": -0.3, "rev-vdW-DF2": -0.19, "RPBE": 0.18, "ωB97M-V": -0.27}], "agreement": {"margin": 0.03, "all methods but CCSD(T) on a cluster and RPBE": {"on_each_member's_sign": {"agree": 3, "disagree": 0}, "on_each_pair's_order": {"agree": 0, "disagree": 0, "too_close_to_tell": 3}}, "all methods": {"on_each_member's_sign": {"agree": 0, "disagree": 3}, "on_each_pair's_order": {"agree": 0, "disagree": 0, "too_close_to_tell": 3}}, "HSE06-D3(BJ) against r²SCAN+rVV10": {"on_each_member's_sign": {"agree": 3, "disagree": 0}, "on_each_pair's_order": {"agree": 0, "disagree": 0, "too_close_to_tell": 3}, "mean_difference": -0.107, "mean_absolute_difference_as_percent_of_the_mean_size": 56.1, "mean_absolute_difference_in_changes_between_members_as_percent_of_their_mean_size": null}, "rev-vdW-DF2 against r²SCAN+rVV10": {"on_each_member's_sign": {"agree": 3, "disagree": 0}, "on_each_pair's_order": {"agree": 0, "disagree": 0, "too_close_to_tell": 3}, "mean_difference": 0.0, "mean_absolute_difference_as_percent_of_the_mean_size": 0.0, "mean_absolute_difference_in_changes_between_members_as_percent_of_their_mean_size": null}, "ωB97M-V against r²SCAN+rVV10": {"on_each_member's_sign": {"agree": 3, "disagree": 0}, "on_each_pair's_order": {"agree": 0, "disagree": 0, "too_close_to_tell": 3}, "mean_difference": -0.0767, "mean_absolute_difference_as_percent_of_the_mean_size": 40.4, "mean_absolute_difference_in_changes_between_members_as_percent_of_their_mean_size": null}, "CCSD(T) on a cluster against r²SCAN+rVV10": {"on_each_member's_sign": {"agree": 3, "disagree": 0}, "on_each_pair's_order": {"agree": 0, "disagree": 0, "too_close_to_tell": 3}, "mean_difference": -0.0667, "mean_absolute_difference_as_percent_of_the_mean_size": 35.1, "mean_absolute_difference_in_changes_between_members_as_percent_of_their_mean_size": null}, "RPBE against r²SCAN+rVV10": {"on_each_member's_sign": {"agree": 0, "disagree": 3}, "on_each_pair's_order": {"agree": 0, "disagree": 0, "too_close_to_tell": 3}, "mean_difference": 0.37, "mean_absolute_difference_as_percent_of_the_mean_size": 194.7, "mean_absolute_difference_in_changes_between_members_as_percent_of_their_mean_size": null}}}, {"quantity": "the reaction energy, in eV", "methods_and_checks": ["Plane-wave PAW DFT on slabs in the DFT code, with no zero-point terms. A learned potential proposed the structures, r²SCAN+rVV10 converged them, and any other method is a single point on those. This sort of step hasn't been checked against measurements. Where 17 of our saddles' energies from the gas were set against experiments, mostly for small molecules on silicon and metals, r²SCAN+rVV10 was off by 0.38 eV on average (70% of their mean size), and too low in 16. On the same structures the error was 0.30 eV (55%) in rev-vdW-DF2, 0.28 eV (51%) in RPBE. RPBE has no dispersion term, so can put a state that dispersion binds, as it does a large adsorbed molecule, far too high. The methods' agreement is therefore also counted without it. A value “on a cluster” is a hybrid's on the slab, corrected to the named method on a cluster that is cut from it, and so isn't independent of that hybrid's."], "members": [{"member": "at a surface Ge atom next to Ge", "note": "Its own record lists a doubt.", "r²SCAN+rVV10": -0.42, "CCSD(T) on a cluster": -0.44, "HSE06-D3(BJ)": -0.53, "rev-vdW-DF2": -0.48, "RPBE": -0.23, "ωB97M-V": -0.39}, {"member": "at a surface Ge atom next to Si", "r²SCAN+rVV10": -0.42, "CCSD(T) on a cluster": -0.44, "HSE06-D3(BJ)": -0.53, "rev-vdW-DF2": -0.48, "RPBE": -0.22, "ωB97M-V": -0.39}, {"member": "at a surface Si atom", "r²SCAN+rVV10": -0.3, "CCSD(T) on a cluster": -0.29, "HSE06-D3(BJ)": -0.41, "rev-vdW-DF2": -0.34, "RPBE": -0.09, "ωB97M-V": -0.25}], "agreement": {"margin": 0.03, "all methods but CCSD(T) on a cluster and RPBE": {"on_each_member's_sign": {"agree": 3, "disagree": 0}, "on_each_pair's_order": {"agree": 2, "disagree": 0, "too_close_to_tell": 1}}, "all methods": {"on_each_member's_sign": {"agree": 3, "disagree": 0}, "on_each_pair's_order": {"agree": 2, "disagree": 0, "too_close_to_tell": 1}}, "HSE06-D3(BJ) against r²SCAN+rVV10": {"on_each_member's_sign": {"agree": 3, "disagree": 0}, "on_each_pair's_order": {"agree": 2, "disagree": 0, "too_close_to_tell": 1}, "mean_difference": -0.11, "mean_absolute_difference_as_percent_of_the_mean_size": 28.9, "mean_absolute_difference_in_changes_between_members_as_percent_of_their_mean_size": 0.0}, "rev-vdW-DF2 against r²SCAN+rVV10": {"on_each_member's_sign": {"agree": 3, "disagree": 0}, "on_each_pair's_order": {"agree": 2, "disagree": 0, "too_close_to_tell": 1}, "mean_difference": -0.0533, "mean_absolute_difference_as_percent_of_the_mean_size": 14.0, "mean_absolute_difference_in_changes_between_members_as_percent_of_their_mean_size": 16.7}, "ωB97M-V against r²SCAN+rVV10": {"on_each_member's_sign": {"agree": 3, "disagree": 0}, "on_each_pair's_order": {"agree": 2, "disagree": 0, "too_close_to_tell": 1}, "mean_difference": 0.0367, "mean_absolute_difference_as_percent_of_the_mean_size": 9.6, "mean_absolute_difference_in_changes_between_members_as_percent_of_their_mean_size": 16.7}, "CCSD(T) on a cluster against r²SCAN+rVV10": {"on_each_member's_sign": {"agree": 3, "disagree": 0}, "on_each_pair's_order": {"agree": 2, "disagree": 0, "too_close_to_tell": 1}, "mean_difference": -0.01, "mean_absolute_difference_as_percent_of_the_mean_size": 4.4, "mean_absolute_difference_in_changes_between_members_as_percent_of_their_mean_size": 25.0}, "RPBE against r²SCAN+rVV10": {"on_each_member's_sign": {"agree": 3, "disagree": 0}, "on_each_pair's_order": {"agree": 2, "disagree": 0, "too_close_to_tell": 1}, "mean_difference": 0.2, "mean_absolute_difference_as_percent_of_the_mean_size": 52.6, "mean_absolute_difference_in_changes_between_members_as_percent_of_their_mean_size": 16.7}}}]}